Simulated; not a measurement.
{"formula": "Sr2Pd4SnSi3", "space_group": "P-4m2", "property": "electric field gradients and quadrupole couplings", "method": {"name": "r²SCAN", "program": "our DFT code", "known_error": "In our tests on 74 crystals, 83 quadrupole couplings of various elements lay typically 10% from the measured ones, and within 25% four times in five, though small ones can be far off."}, "notes": ["The gradients are for atoms at rest. Vzz is the tensor's principal value of largest size. A coupling is the size of eQVzz/h, for the isotope's tabulated quadrupole moment Q (Stone, IAEA, INDC(NDS)-0833, 2021). A site's number counts its element's sites in the structure's order.", "Spin–orbit coupling is left out, which can move the gradients at and beside Sn. In our tests it moved some heavy elements' by next to nothing, and Bi's in Bi₂Se₃ by over half."], "caution": "Some of these results are doubtful; see the notes after them.", "values": {"sites": {"Sr": {"Vzz_1e21_V_per_m2": 2.2, "asymmetry": 0.17, "isotope": "87Sr", "quadrupole_coupling_size_MHz": 16.3, "highest_NQR_line_MHz": 2.7}, "Pd1": {"Vzz_1e21_V_per_m2": 5.82, "asymmetry": 0.0, "Vzz_axis": "along c", "isotope": "105Pd", "quadrupole_coupling_size_MHz": 92.8, "highest_NQR_line_MHz": 27.9}, "Pd2": {"Vzz_1e21_V_per_m2": 5.9, "asymmetry": 0.0, "Vzz_axis": "along c", "isotope": "105Pd", "quadrupole_coupling_size_MHz": 94.1, "highest_NQR_line_MHz": 28.2}, "Pd3": {"Vzz_1e21_V_per_m2": -3.72, "asymmetry": 0.45, "Vzz_axis": "along c (towards a neighbouring Si)", "isotope": "105Pd", "quadrupole_coupling_size_MHz": 59.3, "highest_NQR_line_MHz": 17.2}, "Sn": {"Vzz_1e21_V_per_m2": -18.4, "asymmetry": 0.0}, "Si1": {"Vzz_1e21_V_per_m2": -3.67, "asymmetry": 0.0}, "Si2": {"Vzz_1e21_V_per_m2": -0.83, "asymmetry": 0.1}}}, "structure": {"cell": {"a": 4.348, "c": 10.37}, "sites": [["Sr", "2g", 0, 0.5, 0.2439], ["Pd", "1a", 0, 0, 0], ["Pd", "1b", 0.5, 0.5, 0], ["Pd", "2g", 0, 0.5, 0.6468], ["Sn", "1c", 0.5, 0.5, 0.5], ["Si", "1d", 0, 0, 0.5], ["Si", "2g", 0, 0.5, 0.885]], "relaxed_in": "r²SCAN", "starting_structure": "a calculated one from the Alexandria database"}, "ground_state": {"method": "r²SCAN", "program": "our DFT code", "energy_above_hull_meV_per_atom": 45, "magnetic_order": "none"}, "notes_on_the_results": {"notes": ["At Pd3, a coarser mesh of k-points changes the gradient by 6%.", "By Löwdin's projections, Pd1's d orbitals hold 9.26 electrons, and dxy + dx²−y² − (dxz + dyz)/2 − dz² is −0.07, with z along the axis of Vzz; Pd2's d orbitals hold 9.26 electrons, and dxy + dx²−y² − (dxz + dyz)/2 − dz² is −0.07, with z along the axis of Vzz; Pd3's d orbitals hold 9.30 electrons, and dxy + dx²−y² − (dxz + dyz)/2 − dz² is 0.00, with z along the axis of Vzz. These counts move charge from anions to cations, so they compare only between sites with like neighbours, and to about 0.03 electron. A positive imbalance makes Vzz more positive, but uneven p orbitals, which aren't counted, often outweigh it.", "The gradient at Pd1, Pd2 and Pd3 is what is left of large parts that cancel. In our repeats of gradients over 0.3 × 10²¹ V/m² that passed our other checks, our DFT code's and VASP's sizes differed by over a quarter at 3 of 36 sites of Pd and 12 of 55 of Pt.", "At Sr, Sn, Si1 and Si2, a coarser mesh of k-points may change the gradient by up to a quarter, or by 0.04 × 10²¹ V/m² where it is small."]}, "run_times": {"this_property": ["Our DFT code, r²SCAN single point with electric field gradients (10 atoms, 2,000 k-points): 22 s on 16 vCPUs (AMD EPYC).", "Our DFT code, r²SCAN single point with electric field gradients (10 atoms, 968 k-points): 43 s on 4 vCPUs (AMD EPYC).", "Our DFT code, r²SCAN single point (10 atoms, 432 k-points): 38 s on 4 vCPUs (AMD EPYC).", "Together these used 11 vCPU-minutes."]}}